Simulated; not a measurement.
{"formula": "CuCd2NpO6", "space_group": "C2/m", "property": "electric field gradients and quadrupole couplings", "method": {"name": "r²SCAN+U (U = 3 eV on Cu)", "program": "dft", "known_error": "In our tests on 74 crystals, none a known magnet or with a U, 83 quadrupole couplings lay typically 10% from the measured ones, but small ones can be far off, and in four salts with nearly degenerate d orbitals Fe's Mössbauer splittings were mostly 1.6 to 3 times too large."}, "notes": ["The gradients are for atoms at rest. Vzz is the tensor's principal value of largest size. A coupling is the size of eQVzz/h, for the isotope's tabulated quadrupole moment Q (Stone, IAEA, INDC(NDS)-0833, 2021). A site's number counts its element's sites in the structure's order.", "Spin–orbit coupling is left out, which can move the gradients at and beside Np. In our tests it moved some heavy elements' by next to nothing, and Bi's in Bi₂Se₃ by over half.", "The gradients are those of the magnetic state, whose order, uneven filling of the orbitals or slight distortion can give a site a gradient or an asymmetry that the structure's symmetry forbids. Where it makes a site's atoms differ, the largest is given. An NQR line leaves out the hyperfine field of that order, which would split it.", "The remaining notes are on the crystal's structure and ground state.", "A partly filled 5f shell has several states in r²SCAN, and a calculation can end in one that is up to 0.1 eV per atom above the lowest, with another gap and another ranking of the magnetic orders.", "The ground state's moments on neptunium are the spins alone, without the orbital moments that spin–orbit coupling brings. The real moments on neptunium, and their order, may be quite different, or they may vanish.", "r²SCAN puts the filled 5f levels of neptunium too high and the empty ones too low, so the real gap may be much wider than r²SCAN's, as it was by 1.5 to 2 eV in our tests of three dioxides.", "With spin–orbit coupling a gap in r²SCAN+U is usually too narrow, so it needn't be nearer the real one than the gap without.", "r²SCAN+U can choose the wrong magnetic order, or give one to a crystal that really has none."], "caution": "The crystal's structure or ground state is in some doubt; see the notes after the results.", "values": {"sites": {"Cu": {"Vzz_1e21_V_per_m2": -11.3, "asymmetry": 0.02, "Vzz_axis": "at 89° to its shortest bond (to O)", "isotope": "63Cu", "quadrupole_coupling_size_MHz": 59.9, "highest_NQR_line_MHz": 29.9}, "Cd": {"Vzz_1e21_V_per_m2": -6.12, "asymmetry": 0.36}, "Np": {"Vzz_1e21_V_per_m2": null}, "O1": {"Vzz_1e21_V_per_m2": 4.12, "asymmetry": 0.62, "isotope": "17O", "quadrupole_coupling_size_MHz": 2.55, "highest_NQR_line_MHz": 0.719}, "O2": {"Vzz_1e21_V_per_m2": 3.22, "asymmetry": 0.28, "isotope": "17O", "quadrupole_coupling_size_MHz": 2.0, "highest_NQR_line_MHz": 0.589}}}, "structure": {"cell": {"a": 10.064, "b": 5.623, "c": 5.313, "beta": 119.04}, "sites": [["Cu", "2a", 0, 0, 0], ["Cd", "4i", 0.2521, 0, 0.8096], ["Np", "2d", 0, 0.5, 0.5], ["O", "4i", 0.2957, 0, 0.4491], ["O", "8j", 0.0765, 0.2389, 0.8368]], "relaxed_in": "r²SCAN+U (U = 3 eV on Cu)", "starting_structure": "a calculated one from the Alexandria database"}, "ground_state": {"method": "r²SCAN+U", "program": "dft", "energy_above_hull_meV_per_atom": 24, "magnetic_order": "antiferromagnetic"}, "notes_on_the_results": {"notes": ["In 10²¹ V/m², Vzz comes out as +32.7 (asymmetry 0.44) at Np. That isn't given as a value, since the f shell may be partly filled, and this calculation can't be relied on for which of its orbitals are filled.", "By Löwdin's projections, Cu's d orbitals hold 9.26 electrons, and dxy + dx²−y² − (dxz + dyz)/2 − dz² is −0.63, with z along the axis of Vzz. These counts move charge from anions to cations, so they compare only between sites with like neighbours, and to about 0.03 electron. A positive imbalance makes Vzz more positive, but uneven p orbitals, which aren't counted, often outweigh it.", "The remaining notes are on the crystal's structure and ground state.", "The electrons with a U may settle in several states, and this is the lowest that a search found in this cell."]}, "run_times": {"this_property": ["r²SCAN+U single point with electric field gradients (20 atoms, 150 k-points, spin-polarised): 66 s on 16 vCPUs (Intel Xeon).", "r²SCAN+U single point (20 atoms, 150 k-points, spin-polarised): 77 s on 16 vCPUs (Intel Xeon).", "Together these used 38 vCPU-minutes."]}}